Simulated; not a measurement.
{"formula": "Mg8Sn2Si", "space_group": "C2/m", "property": "Mössbauer parameters", "of": {"nucleus": "119Sn"}, "method": {"name": "r²SCAN", "program": "dft", "known_error": "In our tests its isomer shifts missed 27 measured ones by 0.12 mm/s on average, and its splittings were typically a quarter off, and too large for tin(II)."}, "notes": ["The parameters are for atoms at rest. Velocities are for the γ ray of 23.87 keV. The splitting has the sign of eQVzz, for the excited level's tabulated quadrupole moment Q of −132 mb (Stone, IAEA, INDC(NDS)-0833, 2021).", "The isomer shift is against CaSnO₃ or SnO₂, from the density at the nucleus by a straight line that is fitted to the measured shifts of 27 sites. How well it ranks similar crystals hasn't been tested.", "Spin–orbit coupling is left out, which can move the gradients at and beside Sn. In our tests it moved some heavy elements' by next to nothing, and Bi's in Bi₂Se₃ by over half."], "structure": {"cell": {"a": 18.618, "b": 4.502, "c": 6.133, "beta": 100.45}, "sites": [["Mg", "4i", 0.0893, 0, 0.4463], ["Mg", "4i", 0.1439, 0, 0.9883], ["Mg", "4i", 0.2795, 0, 0.7089], ["Mg", "4i", 0.4786, 0, 0.2402], ["Sn", "4i", 0.3226, 0, 0.279], ["Si", "2a", 0, 0, 0]], "relaxed_in": "r²SCAN", "starting_structure": "a calculated one from the Alexandria database"}, "values": {"sites": {"Sn": {"isomer_shift_mm_per_s": 1.99, "quadrupole_splitting_mm_per_s": -1.14, "Vzz_1e21_V_per_m2": 13.4, "asymmetry": 0.4, "Vzz_axis": "at 62° to its shortest bond (to Mg)"}}}, "ground_state": {"method": "r²SCAN", "program": "dft", "energy_above_hull_meV_per_atom": 146, "magnetic_order": "none"}, "notes_on_the_results": {"notes": ["By Löwdin's projections, Sn's valence shell holds 1.76 s and 4.40 p electrons, of which the p orbital along the axis of Vzz holds 1.37 electrons, and the two across it 1.51 each on average. These counts move charge from anions to cations, so they compare only between sites with like neighbours, and to about 0.03 electron. In our tests an imbalance of under 0.2 electron followed the gradient poorly. In a few test crystals an s electron was worth about +3.6 mm/s of shift, and a p electron −0.4."]}, "run_times": {"this_property": ["r²SCAN single point with electric field gradients, 2 runs (11 atoms): 8 s (384 k-points) and 16 s (864 k-points) on 16 vCPUs.", "r²SCAN single point (11 atoms, 384 k-points): 13 s on 16 vCPUs (AMD EPYC).", "Together these used 9.9 vCPU-minutes."]}}